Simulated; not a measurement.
{"formula": "PrAuSb2", "space_group": "P4/nmm", "property": "core-level shift in X-ray photoemission", "of": {"line": "Au 4f", "reference": "gold, in space group 225"}, "method": {"name": "r²SCAN without spin–orbit coupling, with a core electron lifted to the Fermi level on one atom in a supercell of 64 atoms, and the valence electrons relaxed (ΔSCF). Our own script subtracts the reference crystal's result", "program": "VASP 6.6.1", "known_error": "In our tests on 43 lines of metals it missed the measured shifts by 0.3 eV on average, and Pd's and Pt's in intermetallics were about 0.6 too high."}, "notes": ["A positive shift is a higher binding energy than the reference's. The initial-state part is from the level's depth in the ground state, and the screening part is positive where the hole is screened less well than in the reference. Satellites, vibrations and surfaces are left out.", "The level's depth is from the crystal's own cell, and the screening part from two runs of the supercell with the same settings, with the hole and without. There the hole's atom is a species of its own, and the others may have softer PAW files.", "The reference was calculated at its measured structure.", "The remaining notes are on the crystal's structure and ground state.", "Pr is calculated as trivalent, with its 4f electrons held in the core, so their moment and levels are left out. Its PAW file is pslibrary's, regenerated with an added f projector that was set by agreement with VASP.", "The ground state's values with spin–orbit coupling are our DFT code's without it, plus the changes that VASP finds in r²SCAN, since our DFT code can't add it with our PAW files that hold 4f electrons in the core."], "values": {"binding_energy_from_the_fermi_level_eV": 84.45, "binding_energy_shift_eV": 0.45, "initial_state_part_eV": 0.26, "screening_part_eV": 0.19, "counted_from": "the Fermi level", "reference_counted_from": "the Fermi level"}, "structure": {"origin_choice": 2, "cell": {"a": 4.403, "c": 10.494}, "sites": [["Pr", "2c", 0.25, 0.25, 0.2564], ["Au", "2a", 0.75, 0.25, 0], ["Sb", "2b", 0.75, 0.25, 0.5], ["Sb", "2c", 0.25, 0.25, 0.8286]], "relaxed_in": "r²SCAN+rVV10", "starting_structure": "a calculated one from the Materials Project"}, "ground_state": {"method": "r²SCAN+rVV10", "program": "our DFT code", "energy_above_hull_meV_per_atom": 31, "magnetic_order_without_4f_moments": "none"}, "run_times": {"this_property": ["VASP, r²SCAN ground state with its core levels, 2 runs: 14 s (1 atom, 23×23×23 k-mesh) and 1.9 min (8 atoms, 432 k-points) on 16 vCPUs.", "VASP, r²SCAN ΔSCF core-level binding energy from a ground state and a core-hole run, 2 runs: 2.1 min (27 atoms, 4×4×4 k-mesh) and 13 min (64 atoms, 16 k-points) on 16 vCPUs (AMD EPYC).", "Together these used 4.7 vCPU-hours.", "Its runs, timed or not, include those on its reference."]}}